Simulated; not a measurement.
{"formula": "C16H32CoN2O16P4", "space_group": "P-1", "property": "orbital make-up of the electronic states", "method": {"name": "r²SCAN+rVV10, with Löwdin's projections of the states", "program": "our DFT code", "known_error": "In our tests on 61 crystals, our DFT code and VASP agreed within 0.05 eV on a centre and 1 point on a share nine times in ten, but another choice of orbitals often changes a share by 10 to 60% of itself, and typically moves a centre by 0.1 eV, or by 0.3 for an early metal's d and 0.7 for a metal's p."}, "notes": ["Our DFT code projects the states on free atoms' orbitals, made orthogonal by Löwdin's method, and our own script averages over energy, so counts and shares are approximate.", "A shell's centre is the mean energy of the middle 80% of its filled states, over all its element's atoms, and its marks are the means around their 10% and 90% points. Its count includes its share of the bonds, so a formally empty shell has one too.", "Energies are from the valence-band top, and states are counted down to −12 eV. A shell may have gaps between its marks, so its centre is a mean and needn't be a level. Weight in a distant band can pull a mark far out, and the centre too.", "The shares of the highest filled and the lowest empty state are means over any states that are degenerate with them. Those within 0.3 eV can differ, since a flatter band nearby can outweigh that state.", "The rest of the states lies in shells that aren't named, such as most elements' outer s, or in no orbital, as between the atoms. Most metals' empty p shells aren't projected on, so their neighbours' counts and shares take in part of that weight.", "The remaining notes are on the crystal's structure and ground state.", "Without a U, the gap in r²SCAN+rVV10 of a compound with moments on an open d shell can be several times too narrow.", "r²SCAN+rVV10 can choose the wrong magnetic order, or give one to a crystal that really has none."], "caution": "Some of these results are doubtful; see the notes after them.", "structure": {"cell": {"a": 7.378, "b": 7.349, "c": 12.944, "alpha": 89.4, "beta": 100.2, "gamma": 104.65}, "sites": [["N", "2i", 0.1703, 0.2399, 0.7728], ["H", "2i", 0.0372, 0.3475, 0.3198], ["H", "2i", 0.1147, 0.1273, 0.8156], ["H", "2i", 0.0881, 0.5018, 0.1303], ["H", "2i", 0.1623, 0.3612, 0.8112], ["H", "2i", 0.1768, 0.9723, 0.2899], ["H", "2i", 0.2133, 0.8442, 0.6163], ["H", "2i", 0.1838, 0.5349, 0.4039], ["H", "2i", 0.2498, 0.3436, 0.0492], ["H", "2i", 0.2633, 0.3329, 0.3857], ["H", "2i", 0.3119, 0.2395, 0.7778], ["H", "2i", 0.3592, 1.0147, 0.4733], ["H", "2i", 0.3699, 0.2108, 0.0203], ["H", "2i", 0.3745, 0.525, 0.6851], ["H", "2i", 0.3839, 0.5362, 0.5505], ["H", "2i", 0.4356, 0.9474, 0.8074], ["H", "2i", 0.4567, 0.3557, 0.6245], ["Co", "1a", 0, 0, 0], ["C", "2i", 0.0498, 0.2909, 0.4833], ["C", "2i", 0.0652, 0.2194, 0.6652], ["C", "2i", 0.1171, 0.8987, 0.3539], ["C", "2i", 0.135, 0.8258, 0.5362], ["C", "2i", 0.1379, 0.3816, 0.3936], ["C", "2i", 0.1525, 0.3167, 0.5867], ["C", "2i", 0.2178, 0.9202, 0.4561], ["C", "2i", 0.3518, 0.4398, 0.613], ["P", "2i", 0.2234, 0.7575, 0.8824], ["P", "2i", 0.2997, 0.7618, 0.1107], ["O", "2i", 0.1043, 0.8962, 0.8806], ["O", "2i", 0.116, 0.5545, 0.8638], ["O", "2i", 0.1396, 0.8536, 0.1072], ["O", "2i", 0.2306, 0.5444, 0.1249], ["O", "2i", 0.2433, 0.2312, 0.0077], ["O", "2i", 0.3644, 0.7791, 0.9963], ["O", "2i", 0.3697, 0.8068, 0.8068], ["O", "2i", 0.4795, 0.8421, 0.1878]], "relaxed_in": "r²SCAN+rVV10", "starting_structure": "a measured one from the Crystallography Open Database"}, "values": {"filled_shells": {"N 2p": {"electrons_per_atom": 3.9, "centre_eV": -8.62, "lower_mark_eV": -10.6, "upper_mark_eV": -5.2}, "H 1s": {"electrons_per_atom": 0.5, "centre_eV": -6.78, "lower_mark_eV": -10.1, "upper_mark_eV": -3.8}, "Co 3d": {"electrons_per_atom": 7.2, "centre_eV": -1.79, "lower_mark_eV": -5.3, "upper_mark_eV": 0.0}, "C 2p": {"electrons_per_atom": 2.9, "centre_eV": -5.24, "lower_mark_eV": -9.2, "upper_mark_eV": -1.8}, "P 3p": {"electrons_per_atom": 1.1, "centre_eV": -7.32, "lower_mark_eV": -10.1, "upper_mark_eV": -4.2}, "O 2p": {"electrons_per_atom": 4.9, "centre_eV": -5.14, "lower_mark_eV": -9.1, "upper_mark_eV": -2.9}}, "shares_within_0.3_eV_of_the_valence_band_top_percent": {"Co 3d": 92, "O 2p": 7, "the rest": 1}, "shares_within_0.3_eV_of_the_conduction_band_bottom_percent": {"Co 3d": 94, "O 2p": 4, "P 3p": 1, "the rest": 1}, "shares_of_the_highest_filled_state_percent": {"Co 3d": 92, "O 2p": 7, "the rest": 1}, "shares_of_the_lowest_empty_state_percent": {"Co 3d": 95, "O 2p": 3, "P 3p": 1, "the rest": 1}, "other_spins_edge_below_the_valence_band_top_eV": 0.99, "other_spins_edge_above_the_conduction_band_bottom_eV": 1.32, "top_and_bottom_have_opposite_spins": false}, "ground_state": {"method": "r²SCAN+rVV10", "program": "our DFT code", "energy_above_hull_meV_per_atom": 70, "magnetic_order": "ferromagnetic", "kind_of_order_is_decided_in_this_method": false}, "notes_on_the_results": {"notes": ["What a shell has below the lowest energy that is counted, as in the 2s bands of N, O and F, is left out, so its count can be short. That limit may run through a band here, so the marks and centres of N 2p, H 1s and P 3p may depend on it.", "The remaining notes are on the crystal's structure and ground state.", "The magnetic order is undecided, since the lowest states are too close to rank with confidence. The spins lie 7.3 Å or more apart and hardly couple, so they would be paramagnetic at all but the lowest temperatures."]}, "run_times": {"this_property": ["Our DFT code, r²SCAN+rVV10 single point with density of states (71 atoms, 48 k-points, 320-point k-mesh for the density of states, spin-polarised): 9.4 min on 16 vCPUs (Intel Xeon)."]}}